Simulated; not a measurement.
{"formula": "CrCm2N4", "space_group": "Pnma", "property": "relaxed structure and formation energy", "method": {"name": "r²SCAN", "program": "dft", "known_error": "On compounds of Pa to Cm in our tests, with or without rVV10, it missed over 50 measured formation enthalpies by 0.07 to 0.08 eV per atom and 147 volumes by 2.2% on average."}, "notes": ["DFT took every step of the relaxation. No distortion of lower symmetry was looked for, except any that an order of spins or orbitals brings, so the crystal may be unstable against one.", "The values with spin–orbit coupling rest on a further run, with no atom moved and the spins started along c. All the others leave it out. With Pa to Cm we haven't tested the coupling's effect on the formation energy against measurement, and it can differ much between functionals and between programs.", "The hull is built from a list of measured and predicted phases of these elements, in the same method. Most of those were relaxed by a learned potential and then loosely by DFT, which in a few left the potential's cell as it was.", "In our tests the cohesive energies of 22 transition metals missed by 0.4 eV per atom on average, and a compound carries its elements' errors in proportion.", "In our tests the cohesive energies of Th to Cm missed by up to 1 eV per atom.", "The density takes Cm's mass number as 247.", "A label such as Cm1 counts that element's sites, in the structure's order.", "Our list of phases has no other structure of this formula, so none was compared.", "Nearly all the compounds of Cm from which the hull is built are copies of like elements' compounds, so a missing competing phase is likelier than usual.", "Curium has no stable isotope, so this crystal is radioactive.", "The gap in r²SCAN is typically 20 to 30% too narrow, by our tests.", "r²SCAN can choose the wrong magnetic order, or give one to a crystal that really has none."], "structure": {"cell": {"a": 7.069, "b": 5.433, "c": 9.809}, "sites": [["Cr", "4c", 0.2238, 0.25, 0.0735], ["Cm", "4c", 0.1532, 0.25, 0.4293], ["Cm", "4c", 0.4843, 0.25, 0.6916], ["N", "4c", 0.2949, 0.25, 0.9046], ["N", "4c", 0.4817, 0.25, 0.4149], ["N", "8d", 0.1756, 0.0061, 0.644]], "relaxed_in": "r²SCAN", "before_relaxation": {"source": "a guess, made by putting other elements into another crystal's structure, with its cell estimated from like compounds, by learned potentials and a fit to DFT's volumes", "space_group": "Pnma", "cell": {"a": 7.092, "b": 5.44, "c": 9.836}, "sites": [["Cr", "4c", 0.2244, 0.25, 0.0726], ["Cm", "4c", 0.151, 0.25, 0.429], ["Cm", "4c", 0.4823, 0.25, 0.6894], ["N", "4c", 0.2946, 0.25, 0.9031], ["N", "4c", 0.4815, 0.25, 0.4149], ["N", "8d", 0.1734, 0.0067, 0.6435]]}}, "values": {"formation_energy_eV_per_atom": -1.194, "energy_above_hull_meV_per_atom": 0, "cohesive_energy_eV_per_atom": 5.51, "band_gap_eV": 1.22, "gap_is_direct": true, "least_direct_gap_eV": 1.22, "density_g_per_cm3": 10.62, "volume_Å3_per_atom": 13.46, "magnetic_order": "ferrimagnetic", "kind_of_order_is_decided_in_this_method": true, "net_moment_μB_per_formula_unit": 0.0, "formation_energy_with_spin_orbit_eV_per_atom": -1.18, "band_gap_with_spin_orbit_eV": 1.15, "dimensions_of_bonding": 3, "is_polar": false, "nearest_neighbours_Å": {"Cr–N": 1.71, "Cm–N": 2.33}, "neighbours": {"Cr": "4 N (2 at 1.71, 1 at 1.72 and 1 at 1.73 Å) and 4 Cm (1 at 3.04, 1 at 3.10 and 2 at 3.18 Å) [CrN₄ tetrahedron, angles 105 to 113°]", "Cm1": "8 N at 2.33 to 3.01 Å and 1 Cr at 3.04 Å [2 more N at 3.35 Å]", "Cm2": "9 N at 2.39 to 2.92 Å and 1 Cr at 3.10 Å", "N1": "1 Cr at 1.73 Å and 5 Cm at 2.39 to 3.01 Å", "N2": "1 Cr at 1.72 Å and 4 Cm (1 at 2.33, 1 at 2.71 and 2 at 2.92 Å)", "N3": "1 Cr at 1.71 Å and 4 Cm (2 at 2.49, 1 at 2.60 and 1 at 2.80 Å)"}, "shortest_distances_of_other_pairs_Å": {"Cm–Cm": 3.48}, "lowest_mixture_of_other_formulas": [{"formula": "CrCm3N5", "space_group": "I4/mcm", "share_of_atoms": 0.857, "formation_energy_eV_per_atom": -1.274, "structure_is_by_analogy": true}, {"formula": "CrN", "space_group": "Fm-3m", "share_of_atoms": 0.095, "formation_energy_eV_per_atom": -0.862, "structure_is_from": "the Materials Project"}, {"formula": "N2", "space_group": "Pa-3", "share_of_atoms": 0.048, "formation_energy_eV_per_atom": -0.016, "structure_is_from": "the Materials Project"}], "energy_above_that_mixture_meV_per_atom": -20}, "notes_on_the_results": {"notes": ["Through its 4 N, Cr shares a face with 1 Cm, edges with 5 Cm, and corners with 4 Cm. Through its 8 N, Cm1 shares faces with 1 Cr and 4 Cm, edges with 2 Cr and 4 Cm, and corners with 1 Cr and 5 Cm. Through its 9 N, Cm2 shares faces with 4 Cm, edges with 3 Cr and 6 Cm, and corners with 3 Cr and 5 Cm.", "The formation energy is relative to antiferromagnetic bcc Cr, antiferromagnetic distorted double hcp Cm and N₂ molecules.", "The relaxed crystal is itself among the listed phases, one built by analogy with a form of Sm₂CrN₄.", "Its opposed Cm moments are equal, as in an antiferromagnet, and it counts as ferrimagnetic only because no symmetry relates their sites.", "The band gap is direct, at Γ. Both edges of the gap belong to the spin of the positive moments."]}, "run_times": {"relaxation_and_ground_state": ["r²SCAN single point, 12 runs (28 atoms, spin-polarised): from 90 s to 2.7 min (both of those: 36 k-points, light settings) on 4 vCPUs (Intel Xeon), summing to 25 min.", "r²SCAN single point, 48 runs (spin-polarised): from 19 s (28 atoms, 36 k-points, light settings) to 3.5 min (56 atoms, 16 k-points, light settings) on 16 vCPUs, summing to 44 min.", "r²SCAN relaxation, 2 runs (spin-polarised): 4.5 min (28 atoms, 48 k-points, 8 steps) and 15 min (56 atoms, 63 k-points, 7 steps) on 16 vCPUs (Intel Xeon).", "r²SCAN single point with band energies, 3 runs (28 atoms, spin-polarised): from 26 s (18 k-points, bands at 13 k-points) to 79 s (126 k-points, bands at 55 k-points) on 16 vCPUs (Intel Xeon), summing to 3.0 min.", "r²SCAN+SOC single point with band energies (28 atoms, 18 k-points, bands at 13 k-points): 7.3 min on 16 vCPUs (Intel Xeon).", "Together these used 21 vCPU-hours."]}}